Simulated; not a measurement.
{"formula": "FeH2C8O8F12", "space_group": "P-1", "property": "relaxed structure and formation energy", "method": {"name": "r²SCAN+U+rVV10 (U = 2.5 eV on Fe)", "program": "dft", "known_error": "On molecular and organic crystals with hydrogen in our tests, none with a Hubbard U, it put 14 formation energies 0.1 eV per atom below their measured enthalpies, and made volumes 5% too small, on average. Its competing phases and elements may have used any of our builds. Put on one zero, their energies agreed within 0.13 meV per atom in nine of ten, but about one magnetic run in fifty ended in another state."}, "notes": ["The hull is built from a list of measured and predicted phases of these elements, in the same method. Most of those were relaxed by a learned potential and then loosely by DFT, which in a few left the potential's cell as it was.", "The energies of the metals with a U, and of O₂, F₂ and Cl₂, each have a shift that is fitted to measured formation enthalpies.", "In our tests on fluorides of Cr and Co, the method favoured the metal's higher valence by about 0.2 eV per metal atom, which bears on the energy above the hull.", "A label such as H1 counts that element's sites, in the structure's order.", "Our list of phases has no other structure of this formula, so none was compared.", "In our tests on five chlorides and bromides, the gap in r²SCAN with a U was up to 1.5 eV too narrow. We have tested no fluoride, whose gap may be several eV too narrow.", "r²SCAN+U+rVV10 can choose the wrong magnetic order, or give one to a crystal that really has none."], "caution": "Some of these results are doubtful; see the notes after them.", "values": {"formation_energy_eV_per_atom": -1.506, "energy_above_hull_meV_per_atom": 166, "band_gap_eV": 3.2, "gap_is_direct": false, "least_direct_gap_eV": 3.23, "density_g_per_cm3": 2.31, "volume_Å3_per_atom": 11.8, "magnetic_order": "ferromagnetic", "kind_of_order_is_decided_in_this_method": false, "net_moment_μB_per_formula_unit": 4.0, "dimensions_of_bonding": 1, "is_polar": false, "nearest_neighbours_Å": {"H–O": 1.01, "C–O": 1.22, "C–F": 1.33, "Fe–O": 2.06}, "neighbours": {"Fe": "6 O at 2.06 to 2.17 Å [FeO₆ octahedron, angles 83 to 105°]", "H1 and H2": "1 O at 1.01 Å, facing 1 O at 1.61 to 1.63 Å (O–H···O 159 to 161°)", "C1, C4, C5 and C8": "3 F at 1.33 to 1.35 Å and 1 C at 1.54 to 1.55 Å", "C2, C3, C6 and C7": "2 O at 1.22 to 1.30 Å (127 to 128° apart) and 1 C at 1.54 to 1.55 Å", "O1, O2, O3, O6, O7 and O8": "1 C at 1.22 to 1.27 Å and 1 Fe at 2.06 to 2.17 Å (C–O–Fe 124 to 160°)", "O4 and O5": "1 H at 1.01 Å and 1 C at 1.30 Å", "F1, F2, F3, F4, F5, F6, F7, F8, F9, F10, F11 and F12": "1 C at 1.33 to 1.35 Å"}, "lowest_mixture_of_other_formulas": [{"formula": "CO2", "space_group": "Pa-3", "share_of_atoms": 0.387, "formation_energy_eV_per_atom": -1.419, "structure_is_from": "the Materials Project"}, {"formula": "CF4", "space_group": "C2/c", "share_of_atoms": 0.282, "formation_energy_eV_per_atom": -2.013, "structure_is_from": "the Materials Project"}, {"formula": "FeF3", "space_group": "R-3c", "share_of_atoms": 0.129, "formation_energy_eV_per_atom": -2.635, "structure_is_from": "the Materials Project"}, {"formula": "HF", "space_group": "Cmc2_1", "share_of_atoms": 0.129, "formation_energy_eV_per_atom": -1.664, "structure_is_from": "our own calculations"}, {"formula": "C", "share_of_atoms": 0.073}], "energy_above_that_mixture_meV_per_atom": 166}, "structure": {"cell": {"a": 8.094, "b": 9.44, "c": 10.58, "alpha": 113.6, "beta": 97.06, "gamma": 92.34}, "sites": [["Fe", "2i", 0.254, 0.107, 0.4929], ["H", "2i", 0.1693, 0.1153, 0.2196], ["H", "2i", 0.3177, 0.36, 0.7753], ["C", "2i", -0.0013, 0.5358, 0.7186], ["C", "2i", 0.0765, 0.9896, 0.6938], ["C", "2i", 0.1207, 0.4093, 0.6938], ["C", "2i", 0.1777, 0.0448, 0.842], ["C", "2i", 0.3429, 0.7358, 0.1479], ["C", "2i", 0.3721, 0.245, 0.2935], ["C", "2i", 0.4341, 0.8135, 0.3002], ["C", "2i", 0.4984, 0.3458, 0.2588], ["O", "2i", 0.0772, 0.0495, 0.3142], ["O", "2i", 0.1081, 0.3019, 0.5792], ["O", "2i", 0.1486, -0.0066, 0.5994], ["O", "2i", 0.2492, 0.1791, 0.1923], ["O", "2i", 0.2321, 0.4372, 0.8022], ["O", "2i", 0.3594, 0.9071, 0.3863], ["O", "2i", 0.3964, 0.233, 0.4047], ["O", "2i", 0.4216, 0.226, 0.6768], ["F", "2i", 0.0148, 0.3904, 0.1476], ["F", "2i", 0.0562, 0.6399, 0.673], ["F", "2i", 0.1265, 0.9613, 0.9089], ["F", "2i", 0.1524, 0.526, 0.3547], ["F", "2i", 0.1542, 0.1941, 0.9147], ["F", "2i", 0.2017, 0.6517, 0.1405], ["F", "2i", 0.3008, 0.8453, 0.1026], ["F", "2i", 0.3417, 0.0362, 0.8395], ["F", "2i", 0.4025, 0.5577, 0.6256], ["F", "2i", 0.4202, 0.4294, 0.198], ["F", "2i", 0.4385, 0.6432, 0.0624], ["F", "2i", 0.4064, 0.7457, 0.8289]], "relaxed_in": "r²SCAN+U+rVV10 (U = 2.5 eV on Fe)", "before_relaxation": {"source": "a measured one from the Crystallography Open Database", "space_group": "P-1", "cell": {"a": 8.534, "b": 9.829, "c": 11.004, "alpha": 114.74, "beta": 98.09, "gamma": 90.31}, "sites": [["Fe", "2i", 0.25, 0.1062, 0.4983], ["H", "2i", 0.1779, 0.1239, 0.2219], ["H", "2i", 0.3194, 0.3785, 0.7767], ["C", "2i", 0.0196, 0.5432, 0.7296], ["C", "2i", 0.0714, 0.9927, 0.6869], ["C", "2i", 0.1381, 0.4168, 0.6973], ["C", "2i", 0.1662, 0.0498, 0.8334], ["C", "2i", 0.3377, 0.7374, 0.1579], ["C", "2i", 0.3572, 0.2379, 0.2978], ["C", "2i", 0.4337, 0.8186, 0.3075], ["C", "2i", 0.4753, 0.3336, 0.2679], ["O", "2i", 0.0748, 0.0524, 0.3255], ["O", "2i", 0.1168, 0.3072, 0.5887], ["O", "2i", 0.1423, 0.0024, 0.6001], ["O", "2i", 0.2386, 0.1743, 0.1999], ["O", "2i", 0.258, 0.4485, 0.7975], ["O", "2i", 0.3585, 0.9119, 0.395], ["O", "2i", 0.3826, 0.227, 0.4091], ["O", "2i", 0.4237, 0.2161, 0.673], ["F", "2i", 0.012, 0.4088, 0.1462], ["F", "2i", 0.0812, 0.6589, 0.7145], ["F", "2i", 0.1031, 0.9887, 0.9084], ["F", "2i", 0.115, 0.5061, 0.3582], ["F", "2i", 0.1692, 0.1985, 0.8966], ["F", "2i", 0.1979, 0.678, 0.1598], ["F", "2i", 0.314, 0.8369, 0.1056], ["F", "2i", 0.3176, 0.0148, 0.8335], ["F", "2i", 0.3973, 0.6175, 0.6376], ["F", "2i", 0.4085, 0.4451, 0.2527], ["F", "2i", 0.4199, 0.6289, 0.0828], ["F", "2i", 0.4702, 0.7508, 0.8477]]}}, "measured": ["Measured at 100 K: a = 8.534 Å, b = 9.829 Å, c = 11.004 Å, α = 114.74°, β = 98.09° and γ = 90.31° (Inorganic Chemistry, 2007; COD 4307417). The relaxed volume is 11.6% smaller. In the measured cell, the relaxed fractional coordinates put the farthest atom 0.58 Å from its measured place."], "notes_on_the_results": {"notes": ["DFT reaches this structure both by itself and after a learned potential has taken the relaxation's first steps. No distortion of lower symmetry was looked for, except any that an order of spins or orbitals brings, so the crystal may be unstable against one.", "Another state ties with parallel spins, which are shown by convention.", "The lowest orders that were compared lie within 1 meV per magnetic atom of each other, so in this method the crystal would order only below about 10 K, if at all, unless other pairs of spins couple more strongly.", "The crystal's relaxation moved far from the starting structure.", "Its volume ends 12% smaller than in the measured structure from which it began. The calculation leaves out thermal and zero-point expansion.", "The strongest bonds, judged by their lengths, form chains, and the shortest contact between those is H–F at 2.76 Å. Between atoms other than H it is F–F at 2.78 Å.", "The formation energy is relative to Fe's fitted energy, H₂ molecules, graphite, O₂'s fitted energy and F₂'s fitted energy.", "The magnetic order is undecided, since the lowest states are too close to rank with confidence.", "Occupations of the d shells' natural orbitals, out of 1 for each spin, with U = 2.5 eV on Fe: Fe, majority 1.00 × 2, 0.99 × 3 and minority 0.96, 0.11, 0.07, 0.03 × 2.", "The electrons with a U may settle in several states, and this is the lowest that a search found in this cell.", "The band gap is indirect, from the zone-boundary point k = (0, 0.5, 0) to the zone-boundary point k = (0.5, −0.5, 0). Both edges of the gap belong to the minority spin. The least direct gap within one spin lies at a point near k = (0.33, 0.38, 0.08). Here k is in the reciprocal axes of the conventional cell."]}, "run_times": {"relaxation_and_ground_state": ["The learned potential PET-OMat, first guess at the structure, which DFT may not use (62 atoms): 43 s on 4 vCPUs (AMD EPYC).", "r²SCAN+U+rVV10 single point, 29 runs: from 14 s (62 atoms, 18 k-points, light settings) to 47 s (62 atoms, 18 k-points, spin-polarised) on 16 vCPUs, summing to 15 min.", "r²SCAN+U+rVV10 search for the lowest filling of the orbitals, 3 runs (62 atoms, 6 k-points, spin-polarised, light settings): 80 s to 4.6 min each on 16 vCPUs (AMD EPYC), summing to 8.4 min.", "r²SCAN+U+rVV10 relaxation, 8 runs (spin-polarised): from 32 s (62 atoms, 12 k-points, 2 steps) to 3.2 min (62 atoms, 18 k-points, 14 steps) on 16 vCPUs (AMD EPYC), summing to 14 min.", "r²SCAN+U+rVV10 single point with band energies, 2 runs (62 atoms, 64 k-points, spin-polarised): 85 s (bands at 30 k-points) and 1.9 min (bands at 64 k-points) on 16 vCPUs (AMD EPYC).", "Together these used 11 vCPU-hours."]}}